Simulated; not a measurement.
{"formula": "NbSe2", "space_group": "P6_3/mmc", "property": "one free layer's structure and bands, and the energy to peel it off the crystal", "of": {"layer": "kind 2 of 2"}, "method": {"name": "r²SCAN+rVV10, with HSE06 for the gap that is marked so", "program": "dft", "known_error": "Layers with moments or a Hubbard U are all but untested against measurement, and in our tests of r²SCAN+rVV10 on others its exfoliation energies lay within the wide scatter of measurements for three crystals and 35% under the one measurement for a fourth, the gaps of 11 monolayers were on average a fifth narrower than tunnelling spectra give on a substrate (which itself narrows them), and the ionisation energies of three dichalcogenides were within 0.15 eV of the usual values on a substrate, so that with the narrow gaps their affinities came out 0.4 to 0.6 eV too large, while wide-gap BN's ionisation energy was 1.5 eV too small. Those tests were all without HSE06."}, "notes": ["Those differ slightly, which adds to the error of any difference between the runs, and can by itself fail a check.", "The gap is called direct or indirect in the zone of the layer's magnetic cell.", "X lies along the layer's a, and Y along its b.", "Here k is in the reciprocal vectors of the layer's cell.", "The layer's values leave out spin–orbit coupling.", "The free layer keeps the order of spins that it has within the crystal, and no other was tried.", "The crystal's spins or orbitals distort it. The bulk structure given here averages that out, but the layer keeps it, and its strain and contacts are counted from the distorted crystal.", "The crystal has layers of more than one kind, which stay unlike when they are free, so the energies and the spacing are their means.", "The shortest contact between the crystal's layers is Se–Se.", "The layer was relaxed with about 14 Å of vacuum between its images, keeping its symmetry, and wasn't tested for distortions or unstable vibrations. Its cell is converged to about 0.3% by its stress, with any steps made between relaxations in fixed cells.", "The space group and the ground state are the bulk crystal's, as are the sizes of the errors in the later notes, though their warnings about the method hold for the layer too.", "The remaining notes are on the crystal's structure and ground state.", "r²SCAN+rVV10 can give a metal moments that are too large, or that the real one lacks, and can choose the wrong order."], "caution": "Some of these results are doubtful; see the notes after them.", "values": {"exfoliation_energy_meV_per_Å2": 25.1, "exfoliation_energy_meV_per_atom": 88, "layer_band_gap_eV": 0.37, "layer_gap_is_direct": false, "layer_least_direct_gap_eV": 0.5, "layer_valence_top_at": "a point near k = (0.1, 0.46)", "layer_conduction_bottom_at": "a point 0.8 of the way from Γ to X", "layer_band_gap_hse06_eV": 0.8, "layer_ionisation_energy_eV": 5.91, "layer_electron_affinity_eV": 5.53, "layer_magnetic_order": "antiferromagnetic", "layer_thickness_between_outermost_nuclei_Å": 3.36, "layer_strain_when_freed_percent": {"least": -0.5, "greatest": -0.3}, "layer_spacing_in_the_crystal_Å": 6.3, "shortest_contact_between_layers_Å": 3.6}, "structure": {"free_layer": {"layer_group_in_its_standard_setting": "pm2m", "cell": {"a": 3.47, "b": 12.008, "gamma": 90.0}, "columns": ["element", "x", "y", "height_Å", "moment_within_its_sphere_μB"], "atoms": [["Nb", 0.0, 0.0843, 0.0, 0.55], ["Nb", 0.0, 0.5843, 0.0, -0.55], ["Nb", 0.5, 0.3329, 0.0, 0.17], ["Nb", 0.5, 0.8329, 0.0, -0.17], ["Se", 0.5, 0.1672, -1.678, -0.02], ["Se", 0.5, 0.6672, -1.678, 0.02], ["Se", 0.0, 0.417, -1.663, 0.0], ["Se", 0.0, 0.917, -1.663, 0.0], ["Se", 0.0, 0.417, 1.663, 0.0], ["Se", 0.0, 0.917, 1.663, 0.0], ["Se", 0.5, 0.1672, 1.678, -0.02], ["Se", 0.5, 0.6672, 1.678, 0.02]], "relaxed_in": "r²SCAN+rVV10"}, "bulk_crystal": {"cell": {"a": 3.481, "c": 25.187}, "sites": [["Nb", "2a", 0, 0, 0], ["Nb", "2b", 0, 0, 0.25], ["Se", "4f", "1/3", "2/3", 0.0655], ["Se", "4f", "1/3", "2/3", 0.6842]], "relaxed_in": "r²SCAN+rVV10", "starting_structure": "a calculated one from the Materials Project"}}, "ground_state": {"method": "r²SCAN+rVV10", "program": "dft", "energy_above_hull_meV_per_atom": 21, "magnetic_order": "antiferromagnetic"}, "notes_on_the_results": {"notes": ["Where the edges lie is less sure than the gap, since other valleys may come close.", "In HSE06, by the DFT code, at the same positions and without spin–orbit coupling, the layer's gap is 0.80 eV. The crystal's gap in HSE06 is zero.", "The cell given is the layer's magnetic one, with 2 times the area of its chemical cell.", "r²SCAN can give a metal moments that the real one lacks, so the layer's may be false, and so may the gap that it has with them.", "The remaining notes are on the crystal's structure and ground state.", "The crystal lies 21 meV per atom above another structure of this formula, a measured one (COD 1539310) in space group P6_3/mmc too but with its atoms arranged differently.", "In its magnetic order, a distortion shifts atoms by up to 0.01 Å, which is averaged out in the structure that is given."]}, "run_times": {"this_property": ["r²SCAN+rVV10 single point, 8 runs (spin-polarised): from 16 s (12 atoms, 80 k-points, cell with vacuum) to 5.8 min (48 atoms, 240 k-points) on 16 vCPUs (AMD EPYC), summing to 24 min.", "r²SCAN+rVV10 single point (48 atoms, 240 k-points, spin-polarised): 8.9 min on 32 vCPUs (Intel Xeon).", "r²SCAN+rVV10 single point (12 atoms, 27 k-points, spin-polarised, cell with vacuum): 29 s on 4 vCPUs (AMD EPYC).", "r²SCAN+rVV10 relaxation in a fixed cell, 8 runs (12 atoms, 80 k-points, spin-polarised, cell with vacuum): from 17 s (4 steps) to 42 s (2 steps) on 16 vCPUs, summing to 3.3 min.", "r²SCAN+rVV10 single point with band energies, 3 runs (12 atoms, spin-polarised, cell with vacuum): from 41 s (27 k-points, bands at 54 k-points) to 55 s (80 k-points, bands at 107 k-points) on 16 vCPUs (AMD EPYC), summing to 2.5 min.", "HSE06 single point with band energies (12 atoms, 10 k-points, bands at 7 k-points, spin-polarised, cell with vacuum): 91 s on 32 vCPUs (AMD EPYC).", "PBEsol+U single point, 7 runs (6 k-points, spin-polarised): from 10 s (12 atoms, cell with vacuum) to 66 s (48 atoms) on 4 vCPUs (AMD EPYC), summing to 4.9 min.", "HSE06 single point (12 atoms, 10 k-points, spin-polarised, cell with vacuum): 2.8 min on 32 vCPUs (AMD EPYC).", "HSE06 single point with band energies, 2 runs (48 atoms, 10 k-points, bands at 3 k-points, spin-polarised): 92 min to 2.0 h each on 32 vCPUs (AMD EPYC).", "PBEsol+U search for the lowest filling of the orbitals (48 atoms, 6 k-points, spin-polarised, light settings): 9.2 min on 16 vCPUs (AMD EPYC).", "Together these used 131 vCPU-hours."]}}